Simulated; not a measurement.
{"formula": "Sr4Ca4Mn7FeO24", "space_group": "Cm", "property": "relaxed structure and formation energy", "method": {"name": "r²SCAN+U (U = 1.7 eV on Mn and 2.5 eV on Fe)", "program": "dft", "known_error": "On oxides and halides with a U in our tests, it missed measured formation enthalpies by 0.03 eV per atom and volumes by 1% on average. Its competing phases and elements may have used any of our builds. Put on one zero, their energies agreed within 0.13 meV per atom in nine of ten, but about one magnetic run in fifty ended in another state."}, "notes": ["The hull is built from a list of measured and predicted phases of these elements, in the same method. Most of those were relaxed by a learned potential and then loosely by DFT, which in a few left the potential's cell as it was.", "The energies of the metals with a U, and of O₂, F₂ and Cl₂, each have a shift that is fitted to measured formation enthalpies.", "The states at the Fermi level are averaged over about 0.1 eV.", "A label such as Sr1 counts that element's sites, in the structure's order.", "The formation energy is relative to fcc Sr (ferromagnetic in r²SCAN, unlike the real metal; the moments lower that metal by about 8 meV per Sr atom), fcc Ca, Mn's fitted energy, Fe's fitted energy and O₂'s fitted energy.", "r²SCAN+U can choose the wrong magnetic order, or give one to a crystal that really has none."], "caution": "Some of these results are doubtful; see the notes after them.", "structure": {"cell": {"a": 10.739, "b": 10.648, "c": 7.515, "beta": 90}, "sites": [["Sr", "2a", 0, 0, 0], ["Sr", "2a", 0.5008, 0, 0.4999], ["Sr", "4b", 0.2494, 0.2494, -0.0001], ["Ca", "2a", -0.0023, 0, 0.499], ["Ca", "2a", 0.5058, 0, 0.0001], ["Ca", "4b", 0.2519, 0.2488, 0.4995], ["Mn", "2a", 0.2501, 0, 0.2521], ["Mn", "2a", 0.25, 0, 0.7476], ["Mn", "2a", 0.7501, 0, 0.252], ["Mn", "4b", 0.0007, 0.25, 0.252], ["Mn", "4b", 0.0006, 0.2498, 0.7478], ["Fe", "2a", 0.75, 0, 0.7477], ["O", "2a", 0.2189, 0, 0.4998], ["O", "2a", 0.2821, 0, -0.0001], ["O", "2a", 0.7704, 0, 0.001], ["O", "2a", 0.729, 0, 0.4986], ["O", "4b", 0.0311, 0.2464, 0.4994], ["O", "4b", -0.0213, 0.2538, 0.0002], ["O", "4b", 0.1211, 0.3773, 0.7733], ["O", "4b", 0.1247, 0.1247, 0.2255], ["O", "4b", 0.1218, 0.3776, 0.2257], ["O", "4b", 0.1248, 0.1247, 0.7739], ["O", "4b", 0.3714, 0.1284, 0.2825], ["O", "4b", 0.3712, 0.1283, 0.7175], ["O", "4b", 0.375, 0.3749, 0.2812], ["O", "4b", 0.3754, 0.3742, 0.7188]], "relaxed_in": "r²SCAN+U (U = 1.7 eV on Mn and 2.5 eV on Fe)", "before_relaxation": {"source": "a calculated one from the Materials Project", "space_group": "Cm", "cell": {"a": 10.902, "b": 10.903, "c": 7.708, "beta": 90.02}, "sites": [["Sr", "2a", 0, 0, 0], ["Sr", "2a", 0.5004, 0, 0.5002], ["Sr", "4b", 0.2502, 0.2501, 0], ["Ca", "2a", 0.0001, 0, 0.5001], ["Ca", "2a", 0.5002, 0, 0.0001], ["Ca", "4b", 0.2502, 0.2501, 0.5001], ["Mn", "2a", 0.2502, 0, 0.2511], ["Mn", "2a", 0.2502, 0, 0.749], ["Mn", "2a", 0.7502, 0, 0.2511], ["Mn", "4b", 0.0002, 0.2501, 0.2511], ["Mn", "4b", 0.0002, 0.25, 0.7489], ["Fe", "2a", 0.7502, 0, 0.7489], ["O", "2a", 0.2477, 0, 0.5001], ["O", "2a", 0.2527, 0, 0.0002], ["O", "2a", 0.7481, 0, 0.0048], ["O", "2a", 0.7522, 0, 0.4953], ["O", "4b", 0.0003, 0.2475, 0.4995], ["O", "4b", 0.0001, 0.2525, 0.0008], ["O", "4b", 0.1228, 0.3726, 0.7492], ["O", "4b", 0.1252, 0.125, 0.2557], ["O", "4b", 0.1249, 0.3747, 0.2508], ["O", "4b", 0.1255, 0.1247, 0.7445], ["O", "4b", 0.3751, 0.125, 0.2507], ["O", "4b", 0.3748, 0.1247, 0.7496], ["O", "4b", 0.3755, 0.3747, 0.2556], ["O", "4b", 0.3775, 0.3726, 0.7451]]}}, "values": {"formation_energy_eV_per_atom": -2.471, "energy_above_hull_meV_per_atom": 43, "band_gap_eV": 0.0, "states_at_fermi_level_per_eV_per_atom": 0.05, "unenhanced_sommerfeld_coefficient_mJ_per_K2_per_mol_of_atoms": 0.11, "density_g_per_cm3": 5.16, "volume_Å3_per_atom": 10.74, "magnetic_order": "ferrimagnetic", "kind_of_order_is_decided_in_this_method": true, "net_moment_μB_per_formula_unit": 7.01, "dimensions_of_bonding": 3, "is_polar": true, "nearest_neighbours_Å": {"Mn–O": 1.87, "Fe–O": 1.88, "Ca–O": 2.37, "Sr–O": 2.45}, "neighbours": {"Sr1, Sr2 and Sr3": "12 O at 2.45 to 3.03 Å [SrO₁₂ cuboctahedron]", "Ca1": "12 O at 2.38 to 2.89 Å [CaO₁₂ cuboctahedron]", "Ca2": "12 O at 2.40 to 2.91 Å [CaO₁₂ cuboctahedron]", "Ca3": "11 O at 2.37 to 2.84 Å [1 more O at 3.00 Å]", "Mn1, Mn2, Mn3, Mn4 and Mn5": "6 O at 1.87 to 1.93 Å [MnO₆ octahedron, angles 86 to 92°]", "Fe": "6 O (1 at 1.88, 4 at 1.91 and 1 at 1.92 Å) [FeO₆ octahedron, angles 86 to 92°]", "O1": "2 Mn at 1.89 Å (160° apart), 3 Ca (1 at 2.38 and 2 at 2.67 Å) and 1 Sr at 3.03 Å", "O2": "2 Mn at 1.93 Å (159° apart), 1 Ca at 2.40 Å and 3 Sr (2 at 2.68 and 1 at 3.03 Å)", "O3": "1 Mn at 1.90 Å, 1 Fe at 1.92 Å (Mn–O–Fe 167°), 3 Sr (1 at 2.47 and 2 at 2.68 Å) and 1 Ca at 2.84 Å", "O4": "1 Mn at 1.87 Å, 1 Fe at 1.88 Å (Mn–O–Fe 166°), 1 Sr at 2.45 Å and 3 Ca (2 at 2.69 and 1 at 2.89 Å)", "O5": "2 Mn at 1.89 and 1.90 Å (160° apart), 2 Ca at 2.37 and 2.65 Å and 1 Sr at 2.72 Å", "O6": "2 Mn at 1.91 Å (166° apart), 3 Sr (1 at 2.46, 1 at 2.71 and 1 at 2.91 Å) and 1 Ca at 2.64 Å", "O7": "1 Mn at 1.89 Å, 1 Fe at 1.91 Å (Mn–O–Fe 168°), 2 Ca at 2.48 and 2.84 Å and 2 Sr at 2.58 and 2.76 Å", "O8 and O10": "2 Mn at 1.90 Å (168° apart), 2 Sr at 2.54 Å and 2 Ca at 2.80 to 2.81 Å", "O9, O11 and O12": "2 Mn at 1.89 to 1.91 Å (166 to 168° apart), 2 Ca (1 at 2.44 to 2.47 and 1 at 2.84 to 2.91 Å) and 2 Sr at 2.54 to 2.81 Å", "O13": "2 Mn at 1.90 and 1.91 Å (167° apart), 2 Ca at 2.49 and 2.50 Å and 2 Sr at 2.84 Å", "O14": "1 Mn at 1.90 Å, 1 Fe at 1.91 Å (Mn–O–Fe 167°), 2 Ca at 2.50 Å and 2 Sr at 2.84 Å"}, "shortest_distances_of_other_pairs_Å": {"Ca–Mn": 3.24, "Ca–Fe": 3.24, "Sr–Mn": 3.25, "Sr–Fe": 3.26, "Mn–Mn": 3.72, "Mn–Fe": 3.72, "Sr–Ca": 3.74, "Ca–Ca": 3.76, "Sr–Sr": 3.77}, "lowest_mixture_of_other_formulas": [{"formula": "SrMnO3", "space_group": "C222_1", "share_of_atoms": 0.375, "formation_energy_eV_per_atom": -2.551, "structure_is_from": "the Materials Project"}, {"formula": "Ca2Mn3O8", "space_group": "C2/m", "share_of_atoms": 0.325, "formation_energy_eV_per_atom": -2.432, "structure_is_from": "the Materials Project"}, {"formula": "Ca2MnO4", "space_group": "I4_1/acd", "share_of_atoms": 0.175, "formation_energy_eV_per_atom": -2.784, "structure_is_from": "the Materials Project"}, {"formula": "SrFeO3", "space_group": "Pm-3m", "share_of_atoms": 0.125, "formation_energy_eV_per_atom": -2.236, "structure_is_from": "the Materials Project"}], "energy_above_that_mixture_meV_per_atom": 43}, "notes_on_the_results": {"notes": ["DFT reaches this structure both by itself and after a learned potential has taken the relaxation's first steps. No distortion of lower symmetry was looked for, except any that an order of spins or orbitals brings, so the crystal may be unstable against one.", "Through its 12 O, Sr1 shares faces with 4 Sr, 2 Ca, 7 Mn and 1 Fe, and corners with 12 Ca. Through its 12 O, Sr2 shares faces with 6 Ca, 7 Mn and 1 Fe, and corners with 8 Sr and 4 Ca. Through its 12 O, Sr3 shares faces with 2 Sr, 4 Ca, 7 Mn and 1 Fe, and corners with 8 Sr and 4 Ca. Through its 12 O, Ca1 shares faces with 2 Sr, 4 Ca, 7 Mn and 1 Fe, and corners with 12 Sr. Through its 12 O, Ca2 shares faces with 6 Sr, 7 Mn and 1 Fe, and corners with 4 Sr and 8 Ca. Through its 11 O, Ca3 shares faces with 4 Sr, 2 Ca, 5 Mn and 1 Fe, edges with 2 Mn, and corners with 4 Sr and 6 Ca. Through its 6 O, each Mn shares faces with 4 Sr and 3 to 4 Ca, an edge with 0 to 1 Ca, and corners with 4 to 6 Mn (Mn–O–Mn 159 to 168°) and 0 to 2 Fe. Through its 6 O, Fe shares faces with 4 Sr and 4 Ca, and corners with 6 Mn.", "No other structure of this formula was found to lie lower.", "Occupations of the d shells' natural orbitals, out of 1 for each spin, with U = 2.5 eV on Fe and 1.7 eV on Mn: Mn1, majority 0.99 × 3, 0.46 × 2 and minority 0.31 × 2, 0.16 × 2, 0.15; Mn2, majority 0.99 × 3, 0.46, 0.45 and minority 0.31 × 2, 0.17, 0.16, 0.15; Mn3, majority 0.99 × 3, 0.53, 0.45 and minority 0.30, 0.29, 0.15 × 3; Mn4, majority 0.99 × 3, 0.46, 0.45 and minority 0.31 × 2, 0.17, 0.16 × 2. Other sites are left out.", "The electrons with a U may settle in several states, and this is the lowest that a search found in this cell.", "The crystal comes out as a metal with its U, which suits insulators: a U favours moments, and an order of charges or orbitals that would open a gap can be missed."]}, "run_times": {"relaxation_and_ground_state": ["The learned potential PET-OMat, first guess at the structure, which DFT may not use (40 atoms): 19 s on 4 vCPUs (AMD EPYC).", "r²SCAN+U single point, 86 runs: from 10 s (40 atoms, 18 k-points, spin-polarised, light settings) to 3.9 min (80 atoms, 100 k-points, spin-polarised) on 16 vCPUs, summing to 1.8 h.", "r²SCAN+U search for the lowest filling of the orbitals, 3 runs (40 atoms, 8 k-points, spin-polarised, light settings): 1.9 to 5.3 min each on 4 vCPUs (Intel Xeon), summing to 13 min.", "r²SCAN+U relaxation, 5 runs (spin-polarised): from 60 s (40 atoms, 32 k-points, 7 steps) to 3.0 min (40 atoms, 96 k-points, 6 steps) on 16 vCPUs (AMD EPYC), summing to 11 min.", "r²SCAN+U single point with band energies, 2 runs (40 atoms, 200 k-points, spin-polarised): 2.6 min (bands at 57 k-points) and 10 min (bands at 162 k-points) on 16 vCPUs.", "Together these used 36 vCPU-hours."]}}